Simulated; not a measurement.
{"formula": "CdS", "space_group": "P6_3mc", "property": "a dopant's or impurity's charge states, levels and formation energy", "of": {"defect": "Cr on Cd's site"}, "series": ["Guests on Cd's site in CdS (P6_3mc)", "Cr on Cd's site in different crystals"], "results": {"r²SCAN+rVV10": {"method": {"name": "r²SCAN+rVV10 supercell at one k-point, searched from several starting structures in PBEsol, corrected for its size, and set against HSE06's band edges, with the energies of the states that are stable or nearly so from a larger supercell of 96 atoms", "program": "VASP 6.6.1 for the supercells and the alignment of the band edges, and our DFT code for the host's permittivities, gap in HSE06 and competing phases, with our own scripts for the search, the relaxations and the size correction", "known_error": "As it's run here, against 45 measured levels of 3d metals on a site (19 in Si or Ge), this method was 0.21 eV off on average, or 17% of the gap (101% at worst), and mostly too high, where guessing mid-gap is 24% off. Any that it didn't find in the gap (8) count as at its edge. That missed our pass mark, since it often mistook the change from one guest to another. As it's run here, 30 levels of 3d metals were 0.19 eV from measured ones on average, or 22% of their mean depth, and mostly too high. Any that it didn't find in the gap (1) count as at its edge. The tests of the method as it's run here weren't blind: the calculation, and our rules for which values count, were refined after results on those cases had been seen, though nothing was fitted to them. With earlier builds and no larger supercell, a blind test passed our mark on 28 levels of Ti to Cu, nearly all in tetrahedral semiconductors, whose depths were 0.18 eV from measured ones on average (21% of the mean depth), though both in gaps of over 3.5 eV were 0.8 eV too high. Formation energies were checked only for 8 interstitial 3d metals in Si, and were 0.43 eV (16%) from measured ones on average, and mostly too low.", "formation_energies": "They are VASP's, all raised by 0.05 eV, which is our DFT code's difference from it on single points at a charge of +1, each with its own elements. That is because VASP's PAW files here are lighter."}, "values": {"host_band_gap_in_HSE06_eV": 2.23, "stable_charges": [2, 1, 0], "transition_levels": [{"charges": "+2/+1", "above_valence_band_eV": 0.39, "below_conduction_band_eV": 1.84}, {"charges": "+1/0", "above_valence_band_eV": 1.16, "below_conduction_band_eV": 1.07}], "formation_energy_with_fermi_level_at_valence_band_top_eV": {"+2": -0.45, "+1": -0.06, "0": 1.1, "-1": 3.47}, "formation_energy_with_fermi_level_in_mid_gap_eV": 1.05, "growth_for_these_energies": {"favours_the_defect": "most", "chemical_potentials_from_elements_at_0_K_eV": {"Cr": -0.45, "Cd": 0.0}, "in_equilibrium_with": ["elemental Cd", "solid CdCr₂S₄ from the Materials Project"]}, "unpaired_electrons": {"+2": 2, "+1": 3, "0": 4}}, "bader_charges": {"method": "Bader's partition of r²SCAN+rVV10's density in our DFT code, on VASP's structures and spins, in units of e. They are usually much smaller than formal charges.", "by_the_cell's_charge": {"+2": {"guest": 1.46, "atom_that_it_replaces": 0.94, "nearest_neighbours": [{"element": "S", "count": 4, "mean_charge": -0.87, "in_the_perfect_crystal": -0.94}]}, "+1": {"guest": 1.41, "atom_that_it_replaces": 0.94, "nearest_neighbours": [{"element": "S", "count": 4, "mean_charge": -0.95, "in_the_perfect_crystal": -0.94}]}, "0": {"guest": 1.23, "atom_that_it_replaces": 0.94, "nearest_neighbours": [{"element": "S", "count": 4, "mean_charge": -1.01, "in_the_perfect_crystal": -0.94}]}}}, "second_code": {"method": "Our DFT code repeated the stable states in r²SCAN+rVV10 as single points on VASP's structures and spins, with its own PAW files and its own energies of the elements. It then searched each for a lower electronic state, with the spin free and the atoms held. The structures, the band edges, any change in a larger supercell and any hydrogen-like estimate are taken from the first calculation, so those aren't checked.", "levels_above_valence_band": {"(+2/+1)": {"VASP_eV": 0.39, "dft_eV": 0.42, "difference_as_percent_of_the_gap": 1.7}, "(+1/0)": {"VASP_eV": 1.16, "dft_eV": 1.2, "difference_as_percent_of_the_gap": 1.7}}, "formation_energy_from_the_elements_in_mid_gap": {"VASP_eV": 0.56, "dft_eV": 0.61, "difference_as_percent": 8.6}, "search_by_charge": {"+2": "It found no state more than 0.05 eV lower.", "+1": "It found no state more than 0.05 eV lower.", "0": "It found no state more than 0.05 eV lower."}}}, "HSE06": {"method": {"name": "HSE06 supercell at one k-point, with the atoms relaxed from where r²SCAN+rVV10 left them after a search in PBEsol, and corrected for its size, with r²SCAN+rVV10's changes of energy in a larger supercell of 96 atoms", "program": "Our DFT code, after the semilocal runs in VASP 6.6.1, with our own scripts for the search, the relaxations and the size correction", "known_error": "As it's run here, against 45 measured levels of 3d metals on a site (19 in Si or Ge), this method was 0.18 eV off on average, or 16% of the gap (101% at worst), where guessing mid-gap is 24% off. Any that it didn't find in the gap (7) count as at its edge. That missed our pass mark, since it often mistook the change from one guest to another. As it's run here, 30 levels of 3d metals were 0.18 eV from measured ones on average, or 21% of their mean depth. Any that it didn't find in the gap (5) count as at its edge. The tests of the method as it's run here weren't blind: the calculation, and our rules for which values count, were refined after results on those cases had been seen, though nothing was fitted to them."}, "values": {"host_band_gap_eV": 2.23, "stable_charges": [2, 1, 0], "transition_levels": [{"charges": "+2/+1", "above_valence_band_eV": 0.03, "below_conduction_band_eV": 2.2}, {"charges": "+1/0", "above_valence_band_eV": 0.83, "below_conduction_band_eV": 1.4}], "capture_of_a_carrier": {"charge_before": 1, "captures": "electron", "zero_phonon_line_eV": 1.4, "relaxation_energy_eV": 0.5, "mean_phonon_energy_meV": 35, "huang_rhys_factor": 14.0, "classical_barrier_to_nonradiative_capture_eV": 0.41, "emission_peak_if_radiative_eV": 0.91, "emission_width_at_300_K_eV": 0.4}}}, "DD-RSH-CAM": {"method": {"name": "DD-RSH-CAM supercell at one k-point, with the atoms relaxed from where r²SCAN+rVV10 left them after a search in PBEsol, and corrected for its size, with r²SCAN+rVV10's changes of energy in a larger supercell of 96 atoms", "program": "Our DFT code, after the semilocal runs in VASP 6.6.1, with our own scripts for the search, the relaxations and the size correction", "known_error": "As it's run here, against 42 measured levels of 3d metals on a site (19 in Si or Ge), this method was 0.23 eV off on average, or 19% of the gap (89% at worst), where guessing mid-gap is 24% off. Any that it didn't find in the gap (7) count as at its edge. That missed our pass mark, since it often mistook the change from one guest to another. It gave no value for 3 more. As it's run here, 27 levels of 3d metals were 0.44 eV from measured ones on average, or 51% of their mean depth. We count that as a miss. Any that it didn't find in the gap (7) count as at its edge. It gave no value for 3 more, which may be the harder ones. The tests of the method as it's run here weren't blind: the calculation, and our rules for which values count, were refined after results on those cases had been seen, though nothing was fitted to them."}, "values": {"host_band_gap_eV": 2.81, "stable_charges": [1, 0], "transition_levels": [{"charges": "+1/0", "above_valence_band_eV": 0.8, "below_conduction_band_eV": 2.01}], "capture_of_a_carrier": {"charge_before": 1, "captures": "electron", "zero_phonon_line_eV": 2.01, "relaxation_energy_eV": 0.57, "mean_phonon_energy_meV": 37, "huang_rhys_factor": 15.4, "classical_barrier_to_nonradiative_capture_eV": 0.92, "emission_peak_if_radiative_eV": 1.44, "emission_width_at_300_K_eV": 0.43}}}}, "formation_energy_from_the_elements_in_mid_gap": {"about": "The guest comes from its element at 0 K, and any atom that it replaces returns to its own, so no compound limits their chemical potentials. The Fermi level is in the middle of HSE06's gap, and each method has its own lowest charge there. The elements have r²SCAN's structures and magnetic orders in each method, but for weak moments and moves worth under 0.05 eV, and any change that r²SCAN found in a larger supercell is added in each. Unless it's noted otherwise, the r²SCAN and rev-vdW-DF2 values are VASP's, shifted by our DFT code's difference from it on single points in r²SCAN. The HSE06 value comes from the same code and supercells as its levels, with no dispersion forces. The rev-vdW-DF2 value comes from single points in VASP on r²SCAN's structures and spins, at each charge within 0.5 eV of the lowest in r²SCAN. HSE06's and rev-vdW-DF2's formation energies haven't been checked against measurements. The charge in mid-gap is +1 in r²SCAN+rVV10, 0 in HSE06, +1 in rev-vdW-DF2. HSE06's value rests on elemental Cr, and a hybrid is poorly suited to a magnetic metal.", "r²SCAN+rVV10": {"program": "VASP, shifted towards our DFT code", "charge": 1, "energy_eV": 0.61}, "HSE06": {"program": "our DFT code", "charge": 0, "energy_eV": 0.13, "by_charge_with_fermi_level_at_valence_band_top_eV": {"+2": -0.73, "+1": -0.7, "0": 0.13}}, "rev-vdW-DF2": {"program": "VASP, shifted towards our DFT code", "charge": 1, "energy_eV": 0.81}, "agreement": {"on_the_sign": "they agree", "spread_eV": 0.68, "spread_as_percent_of_the_mean_size": 132}}, "explaining_quantities": {"about": "These are for the first supercell, and the charges that came out stable, except those whose energy is only an estimate. Each functional relaxes from the last one's structure, and stops once it's predicted to gain under 8 meV more (16 in r²SCAN, after its first step), so distances may be a few hundredths of an Å off its own minimum, or still the last one's. One k-point can split bonds that should be equal, by as much as 6% for a soft centre in a narrow gap, and so a splitting of that size doesn't show a real distortion. A guest's move off its site may be false too. Orbitals are Kohn–Sham ones at the supercell's one k-point, which misses the band edges, and count from that functional's own valence-band top with no correction for the cell's charge, so they aren't transition levels. The nearest atoms needn't all be bonded.", "host_band_edges_on_r²SCAN+rVV10's_structure_with_the_mean_potentials_aligned": {"r²SCAN+rVV10": {"valence_band_top_eV": 0.0, "conduction_band_bottom_eV": 1.6}, "HSE06": {"valence_band_top_eV": -0.38, "conduction_band_bottom_eV": 1.85}}, "host_static_permittivity_in_r²SCAN_principal_values": [8.5, 8.5, 9.1], "r²SCAN+rVV10": {"moments_and_shares": "within VASP's atomic spheres", "nearest_atoms_of_the_replaced_atom_Å": {"S": [2.53, 2.53, 2.53, 2.54]}, "by_charge": {"+2": {"no_atom_moved_in_this_functional": true, "nearest_atoms_Å": {"S": [2.23, 2.23, 2.23, 2.23]}, "guest_off_its_site_Å": 0.01, "largest_move_of_a_host_atom_Å": 0.31, "the_cell's_moment_μB": 2, "moment_on_the_guest_μB": 2.1, "highest_filled_orbital": {"eV": -0.33, "percent_on_the_guest": 1}, "lowest_empty_orbital": {"eV": 0.73, "percent_on_the_guest": 65}}, "+1": {"no_atom_moved_in_this_functional": true, "nearest_atoms_Å": {"S": [2.3, 2.31, 2.32, 2.33]}, "guest_off_its_site_Å": 0.06, "largest_move_of_a_host_atom_Å": 0.28, "the_cell's_moment_μB": 3, "moment_on_the_guest_μB": 2.72, "highest_filled_orbital": {"eV": 0.23, "percent_on_the_guest": 58}, "lowest_empty_orbital": {"eV": 1.05, "percent_on_the_guest": 71}}, "0": {"no_atom_moved_in_this_functional": true, "nearest_atoms_Å": {"S": [2.38, 2.38, 2.39, 2.4]}, "guest_off_its_site_Å": 0.01, "largest_move_of_a_host_atom_Å": 0.2, "the_cell's_moment_μB": 4, "moment_on_the_guest_μB": 3.29, "highest_filled_orbital": {"eV": 1.05, "percent_on_the_guest": 74}, "lowest_empty_orbital": {"eV": 1.74, "percent_on_the_guest": 79}}}}, "HSE06": {"moments_and_shares": "Hirshfeld's and Voronoi's, in our DFT code", "nearest_atoms_of_the_replaced_atom_Å": {"S": [2.53, 2.53, 2.53, 2.54]}, "by_charge": {"+2": {"nearest_atoms_Å": {"S": [2.23, 2.23, 2.23, 2.23]}, "guest_off_its_site_Å": 0.01, "largest_move_of_a_host_atom_Å": 0.32, "the_cell's_moment_μB": 2, "moment_on_the_guest_μB": 2.27, "highest_filled_orbital": {"eV": -0.34, "percent_on_the_guest": 1}, "lowest_empty_orbital": {"eV": 1.38, "percent_on_the_guest": 50}}, "+1": {"nearest_atoms_Å": {"S": [2.32, 2.32, 2.33, 2.35]}, "guest_off_its_site_Å": 0.09, "largest_move_of_a_host_atom_Å": 0.27, "the_cell's_moment_μB": 3, "moment_on_the_guest_μB": 2.96, "highest_filled_orbital": {"eV": -0.23, "percent_on_the_guest": 22}, "lowest_empty_orbital": {"eV": 1.77, "percent_on_the_guest": 60}}, "0": {"nearest_atoms_Å": {"S": [2.42, 2.42, 2.44, 2.44]}, "guest_off_its_site_Å": 0.01, "largest_move_of_a_host_atom_Å": 0.16, "the_cell's_moment_μB": 4, "moment_on_the_guest_μB": 3.67, "highest_filled_orbital": {"eV": 0.43, "percent_on_the_guest": 44}, "lowest_empty_orbital": {"eV": 2.88, "percent_on_the_guest": 70}}}}, "DD-RSH-CAM": {"moments_and_shares": "Hirshfeld's and Voronoi's, in our DFT code", "nearest_atoms_of_the_replaced_atom_Å": {"S": [2.53, 2.53, 2.53, 2.54]}, "by_charge": {"+1": {"nearest_atoms_Å": {"S": [2.33, 2.33, 2.35, 2.36]}, "guest_off_its_site_Å": 0.11, "largest_move_of_a_host_atom_Å": 0.27, "the_cell's_moment_μB": 3, "moment_on_the_guest_μB": 3.01, "highest_filled_orbital": {"eV": -0.3, "percent_on_the_guest": 0}, "lowest_empty_orbital": {"eV": 2.64, "percent_on_the_guest": 62}}, "0": {"nearest_atoms_Å": {"S": [2.45, 2.45, 2.47, 2.47]}, "guest_off_its_site_Å": 0.01, "largest_move_of_a_host_atom_Å": 0.13, "the_cell's_moment_μB": 4, "moment_on_the_guest_μB": 3.75, "highest_filled_orbital": {"eV": 0.0, "percent_on_the_guest": 15}, "lowest_empty_orbital": {"eV": 3.8, "percent_on_the_guest": 1}}}}}, "structure": {"host": {"relaxed_in": "r²SCAN+rVV10", "relaxed_by": "our DFT code", "cell": {"a": 4.144, "c": 6.736}, "sites": [["Cd", "2b", "1/3", "2/3", 0], ["S", "2b", "1/3", "2/3", 0.3768]], "starting_structure": "a measured one from the Crystallography Open Database"}, "defect_in_r²SCAN+rVV10": {"supercell_vectors_Å": [[8.287, 0.0, -6.736], [-4.144, 7.177, -6.736], [4.144, 7.177, 6.736]], "the_16_nearest_atoms_from_the_guest_by_charge_Å": {"+2": [["S", 1.82, -1.06, -0.72], ["S", 0.01, 2.1, -0.74], ["S", -1.83, -1.05, -0.73], ["S", 0.02, 0.0, 2.23], ["Cd", -2.08, -1.22, 3.34], ["Cd", -2.03, -1.17, -3.4], ["Cd", 0.0, 2.43, 3.34], ["Cd", 2.05, -1.18, -3.39], ["Cd", 0.03, 2.35, -3.4], ["Cd", 2.13, -1.2, 3.34], ["Cd", -4.15, 0.04, 0.05], ["Cd", 2.12, 3.57, 0.05], ["Cd", -2.12, 3.58, -0.01], ["Cd", -2.04, -3.62, -0.01], ["Cd", 4.16, 0.05, 0.0], ["Cd", 2.04, -3.62, 0.05]], "+1": [["S", -1.89, -1.11, -0.7], ["S", -0.04, 0.03, 2.31], ["S", -0.11, 2.22, -0.65], ["S", 1.84, -1.23, -0.72], ["Cd", -0.04, 2.35, -3.27], ["Cd", 4.05, -0.04, 0.01], ["Cd", 2.02, 3.54, 0.09], ["Cd", -2.06, -1.19, -3.31], ["Cd", 2.02, -1.23, -3.32], ["Cd", 2.02, -1.2, 3.34], ["Cd", -4.13, -0.01, 0.07], ["Cd", -0.06, 2.4, 3.37], ["Cd", -2.09, -1.2, 3.36], ["Cd", -2.07, -3.62, 0.01], ["S", -0.01, -0.01, -4.17], ["Cd", 2.02, -3.69, 0.07]], "0": [["S", -1.93, -1.09, -0.87], ["S", -0.09, 2.26, -0.75], ["S", 1.92, -1.2, -0.75], ["S", 0.09, 0.06, 2.4], ["Cd", -1.99, -1.14, 3.31], ["Cd", 2.01, 3.53, 0.0], ["Cd", -2.04, -3.52, -0.05], ["Cd", 0.0, 2.38, -3.3], ["Cd", 4.08, -0.04, -0.02], ["Cd", -4.09, -0.01, -0.01], ["Cd", 2.08, -1.19, -3.31], ["Cd", 2.09, -1.18, 3.36], ["Cd", 0.01, 2.41, 3.37], ["Cd", -2.05, -1.17, -3.41], ["Cd", 2.07, -3.63, 0.01], ["Cd", -2.12, 3.6, 0.0]]}}}, "notes": {"on all the methods": ["Charges from +4 to −2 were calculated, in a supercell of 48 atoms whose images lie 10.7 Å apart. There, at one mean-value k-point, away from Γ, VASP relaxed 55 defect structures with PBEsol, and then, with r²SCAN+rVV10, the best at each charge that the defect held. A relaxation stops, often at its first step in the second functional, once it is predicted to gain under 4 meV more in the first or 8 meV in the second (16 after its first step), and that gain is counted. One that runs out of steps may have up to 50 meV left. The size correction (after Kumagai and Oba) uses a static permittivity of 8.5 to 9.1 by axis. Of the structures in PBEsol, 16 began from random distortions, at charges of +2, +1, 0 and −1. Where PBEsol left other forms near the best there, the lowest few were relaxed in r²SCAN+rVV10 too. That stage found no clearly lower state that is counted.", "Only the nearest neighbours are listed, so longer bonds may be left out.", "Every value leaves out spin–orbit coupling, which in r²SCAN+rVV10 hardly changes the host's gap.", "The host was relaxed with its symmetry kept. On a coarser k-mesh that both codes took, VASP's gap with the supercell's PAW files differs from our DFT code's in HSE06 by −0.007 eV (−0.3%), and in DD-RSH-CAM by +0.011 eV (+0.4%).", "DD-RSH-CAM's share of exact exchange comes from the electronic permittivity in r²SCAN, and wasn't made self-consistent. Fitted to the screening in the random-phase approximation on r²SCAN's bands, its inverse range is 1.25 Å⁻¹.", "The search can still miss a lower structure. In 91 settled defects of a random sample, twelve further random starting structures at each charge that they held lowered the least energy at some Fermi level by over 0.1 eV in 11, in r²SCAN's first supercell. The median of those falls was 0.4 eV (17% of the gap), and the largest 1.9 eV. Counting unstable charges too, 27 of 424 states fell by over 0.1 eV. This record's values include no such further random structures.", "To scale any error here, 0.1 eV is 4.5% of this crystal's gap in HSE06. The tests and other runs of ours that the methods' notes cite mostly used earlier builds of the programs."], "on r²SCAN+rVV10": ["Aligned by the mean electrostatic potential, HSE06's valence-band top lies 0.38 eV below r²SCAN+rVV10's, and its conduction-band bottom 0.26 eV above r²SCAN+rVV10's, whose gap is 1.60 eV with the supercell's settings. Unless it is said below, a deep level stays put while those edges move, so its depth changes by that edge's shift.", "With r²SCAN+rVV10, VASP also relaxed the states that are stable or nearly so in a larger supercell, of 96 atoms whose images lie 13.5 Å apart, and corrected them likewise. That changed their energies by −0.02 eV at +2, +0.04 eV at +1, +0.01 eV at 0 and −0.07 eV at −1. The results include those changes, while the structures and the relaxation that follows a capture are the first cell's. Any other charge takes the change of the nearest one that was repeated. Counting from the valence-band top, the first cell alone gave (+2/+1) at 0.33 eV; (+1/0) at 1.18 eV.", "No negative state was found to be stable in the gap (though the crossing (0/−1) lies only 0.14 eV inside the conduction band).", "At a charge of +2, with two unpaired electrons and 86% of the atoms' spin on one Cr, it has 4 S at 2.23 Å, where Cd had 4 S at 2.53 Å. At a charge of +1, with three unpaired electrons and 92% of the atoms' spin on one Cr, it has 4 S at 2.30 to 2.33 Å, where Cd had 4 S at 2.53 Å. At a charge of 0, with four unpaired electrons and 94% of the atoms' spin on one Cr, it has 4 S at 2.39 Å, where Cd had 4 S at 2.53 Å.", "The atoms then move, by 2.7 amu^½ Å in mass-weighted distance, and give 0.32 eV to phonons, so the emission peaks at 0.83 eV. Of that relaxation, 0.12 eV is the correction for the cell's size, mostly for the ions' polarisation beyond it. The motion and its forces are only those within the cell. By the forces that set off that motion, the phonons' mean energy is 29 meV, and so the Huang–Rhys factor is 11. That makes the band 0.23 eV wide at half its height in the cold, and 0.32 eV at 300 K. The two states' parabolas cross 0.54 eV up, which is the classical barrier to capture without light. Any error in HSE06's gap passes into these energies. Stiff modes rule the phonons' mean energy, so the Huang–Rhys factor is a lower bound. This isn't the light of a transition within Cr's own d or f shells, which wasn't calculated. In our tests of an earlier version of this method in GaN, emission peaks were 0.15 to 0.9 eV too low, or 4 to 26% of its gap.", "Where Cr has a partly filled d or f shell, its levels are less sure, since r²SCAN misplaces such a shell.", "No formation energy is given at a charge of +4, where the spin that lay lowest in PBEsol had some of its charge in a band, so that the one that was kept may be an excited state.", "With the Fermi level less than 0.22 eV above the valence-band top its energy is below zero, so it would form until it had pushed the Fermi level back.", "The chemical potentials rest on energies at 0 K in r²SCAN+rVV10, by our DFT code, of the elements, the host and any competing phases, each relaxed within its symmetry and searched for lower magnetic states in small cells. Those phases were picked from lists of known and predicted crystals by earlier calculations and learned potentials' estimates, so one may have been missed. Unmeasured cells that seem to be only the host with a little of the guest weren't counted."], "on HSE06": ["Our DFT code then relaxed the perfect cell and six of the defect's structures in HSE06, on the same lattice but without dispersion forces. The perfect cell's atoms hardly moved. The valence-band top and the gap of 2.23 eV are HSE06's by our DFT code for the crystal's own cell, whose atoms were relaxed likewise, but on a k-mesh and with its symmetry kept. That hardly changed the gap.", "At each structure's end our DFT code searched for a lower electronic state, with the net spin free. The atoms were held in that search, so it can miss a state that is lower only once they have moved. For the states that count it found none more than 0.03 eV lower.", "With r²SCAN+rVV10, VASP also relaxed the states that are stable or nearly so in a larger supercell, of 96 atoms whose images lie 13.5 Å apart, and corrected them likewise. That changed their energies by −0.02 eV at +2, +0.04 eV at +1, +0.01 eV at 0 and −0.07 eV at −1. HSE06 wasn't run in that cell, and its energies at those charges are given the same changes. Any other charge takes the change of the nearest one that was repeated.", "As the Fermi level rises through the gap, the defect's charge goes from +2 to +1, then 0. (+2/+1) lies 0.03 eV above the valence-band top and 2.20 eV below the conduction-band bottom. (+1/0) lies 0.83 eV above the valence-band top and 1.40 eV below the conduction-band bottom. No negative state was found to be stable in the gap (though the crossing (0/−1) lies only 0.37 eV inside the conduction band).", "At a charge of +2, with two unpaired electrons and 87% of the atoms' spin on one Cr, it has 4 S at 2.23 Å, where Cd had 4 S at 2.53 Å. At a charge of +1, with three unpaired electrons and 95% of the atoms' spin on one Cr, it has 4 S at 2.32 to 2.35 Å, where Cd had 4 S at 2.53 Å. At a charge of 0, with four unpaired electrons and 92% of the atoms' spin on one Cr, it has 4 S at 2.43 Å, where Cd had 4 S at 2.53 Å.", "The defect's own relaxation in HSE06 gained 0.12 eV at +4, 0.01 eV at +2, 0.01 eV at +1, 0.03 eV at 0 and 0.05 eV at −1.", "At a charge of +1 the defect can capture an electron from the conduction-band bottom, which frees 1.40 eV. The atoms then move, by 3.0 amu^½ Å in mass-weighted distance, and give 0.50 eV to phonons, so the emission peaks at 0.91 eV. Of that relaxation, 0.13 eV is the correction for the cell's size, mostly for the ions' polarisation beyond it. The motion and its forces are only those within the cell. By the forces that set off that motion, the phonons' mean energy is 35 meV, and so the Huang–Rhys factor is 14. That makes the band 0.31 eV wide at half its height in the cold, and 0.40 eV at 300 K. The two states' parabolas cross 0.41 eV up, which is the classical barrier to capture without light. Any error in HSE06's gap passes into these energies. Stiff modes rule the phonons' mean energy, so the Huang–Rhys factor is a lower bound. This isn't the light of a transition within Cr's own d or f shells, which wasn't calculated. This hybrid's light, as it's calculated here, wasn't checked against measurement.", "Where Cr has a partly filled d or f shell, its levels are less sure, since its starting structures and spins come from semilocal functionals, and a hybrid too can misplace such a shell. That near the valence-band top, and at so high a charge, (+2/+1) may not lie in the gap at all, given the error of the correction for the cell's size."], "on DD-RSH-CAM": ["Our DFT code then relaxed the perfect cell and six of the defect's structures in DD-RSH-CAM, on the same lattice but without dispersion forces. The perfect cell's atoms hardly moved. The valence-band top and the gap of 2.81 eV are DD-RSH-CAM's by our DFT code for the crystal's own cell, whose atoms were relaxed likewise, but on a k-mesh and with its symmetry kept. That hardly changed the gap. DD-RSH-CAM's share of exact exchange falls from 100% at short range to 18% at long range, which is the inverse of the crystal's electronic permittivity, and is half way between at 0.4 Å.", "At each structure's end our DFT code searched for a lower electronic state, with the net spin free. The atoms were held in that search, so it can miss a state that is lower only once they have moved. At a charge of +4 it found a state 0.31 eV lower, with a net moment of 0.0 μB, which isn't counted, since a carrier is in a band or a wide orbital there, which gains too much by exchange with itself in so small a cell.", "With r²SCAN+rVV10, VASP also relaxed the states that are stable or nearly so in a larger supercell, of 96 atoms whose images lie 13.5 Å apart, and corrected them likewise. That changed their energies by −0.02 eV at +2, +0.04 eV at +1, +0.01 eV at 0 and −0.07 eV at −1. DD-RSH-CAM wasn't run in that cell, and its energies at those charges are given the same changes. Any other charge takes the change of the nearest one that was repeated.", "As the Fermi level rises through the gap, the defect's charge goes from +1 to 0. (+1/0) lies 0.80 eV above the valence-band top and 2.01 eV below the conduction-band bottom. No negative state was found to be stable in the gap.", "That puts (+2/+1) 1.84 eV and (+1/0) 1.07 eV below HSE06's conduction-band bottom.", "At a charge of +1, with three unpaired electrons and 96% of the atoms' spin on one Cr, it has 4 S at 2.33 to 2.36 Å, where Cd had 4 S at 2.53 Å. At a charge of 0, with four unpaired electrons and 94% of the atoms' spin on one Cr, it has 4 S at 2.46 Å, where Cd had 4 S at 2.53 Å.", "The defect's own relaxation in DD-RSH-CAM gained 0.23 eV at +4, 0.01 eV at +2, 0.02 eV at +1, 0.08 eV at 0 and 0.09 eV at −1.", "At a charge of +1 the defect can capture an electron from the conduction-band bottom, which frees 2.01 eV. The atoms then move, by 3.1 amu^½ Å in mass-weighted distance, and give 0.57 eV to phonons, so the emission peaks at 1.44 eV. Of that relaxation, 0.13 eV is the correction for the cell's size, mostly for the ions' polarisation beyond it. The motion and its forces are only those within the cell. By the forces that set off that motion, the phonons' mean energy is 37 meV, and so the Huang–Rhys factor is 15. That makes the band 0.34 eV wide at half its height in the cold, and 0.43 eV at 300 K. The two states' parabolas cross 0.92 eV up, which is the classical barrier to capture without light. Any error in DD-RSH-CAM's gap passes into these energies. Stiff modes rule the phonons' mean energy, so the Huang–Rhys factor is a lower bound. This isn't the light of a transition within Cr's own d or f shells, which wasn't calculated. This hybrid's light, as it's calculated here, wasn't checked against measurement.", "Where Cr has a partly filled d or f shell, its levels are less sure, since its starting structures and spins come from semilocal functionals, and a hybrid too can misplace such a shell."]}, "run_times": ["HSE06 single point, with a search for lower states, in our DFT code (48 atoms): 13 s on one H100.", "HSE06 relaxation, with a search for lower states, in our DFT code (48 atoms): 13 s on one H200.", "HSE06 band edges of the host in our DFT code (4 atoms): 8 s on 16 vCPUs (AMD EPYC).", "HSE06 relaxation of the host's own cell in our DFT code (4 atoms): 7 s on 8 vCPUs (AMD EPYC).", "HSE06 relaxation, with a search for lower states, in our DFT code, 6 runs (48 atoms): 391 to 1,155 s each on 8 vCPUs (AMD EPYC, Intel Xeon).", "DD-RSH-CAM single point, with a search for lower states, in our DFT code (48 atoms): 29 s on one H100.", "DD-RSH-CAM relaxation, with a search for lower states, in our DFT code (48 atoms): 11 s on one H200.", "DD-RSH-CAM band edges of the host in our DFT code (4 atoms): 9 s on 16 vCPUs (AMD EPYC).", "DD-RSH-CAM relaxation of the host's own cell in our DFT code (4 atoms): 24 s on 8 vCPUs (Intel Xeon).", "DD-RSH-CAM relaxation, with a search for lower states, in our DFT code, 6 runs (48 atoms): 783 to 4,951 s each on 8 vCPUs (AMD EPYC, Intel Xeon).", "HSE06 single point, with a search for lower states, in our DFT code (48 atoms): 1,380 s on 8 vCPUs (Intel Xeon).", "DD-RSH-CAM single point, with a search for lower states, in our DFT code (48 atoms): 820 s on 8 vCPUs (AMD EPYC).", "HSE06 single point of a reference in our DFT code, 2 runs (2 atoms): 29 to 35 s each on 8 vCPUs (AMD EPYC).", "r²SCAN+rVV10 single point, with a search for lower states, in our DFT code, 4 runs (48 atoms): 50 to 140 s each on 8 vCPUs (AMD EPYC, Intel Xeon).", "r²SCAN+rVV10 single point of a reference in our DFT code, 2 runs (2 atoms): 5 to 6 s each on 8 vCPUs (AMD EPYC)."]}